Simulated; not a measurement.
{"formula": "Mg2AgAu", "space_group": "P4/mmm", "property": "Bader charges", "method": {"name": "r²SCAN, with Bader's analysis of the density", "program": "our DFT code", "known_error": "In our tests on over 100 crystals, our DFT code's and VASP's mean charges of an element differed by 0.01 e in the median, and by about 0.3 e at most, in perchlorates, where our DFT code's match a calculation with all the electrons."}, "notes": ["A Bader charge is not an oxidation state: in a salt it's usually smaller, and in an alloy it also counts how the atoms share the space.", "Our own script averages the atoms' charges, and gives any maximum of the density on a bond between two like atoms of a non-metal or metalloid to those atoms.", "Electrons between the atoms, as in an electride, count as an atom's unless the density has a maximum there.", "The values leave out spin–orbit coupling."], "structure": {"cell": {"a": 4.593, "c": 3.354}, "sites": [["Mg", "2e", 0, 0.5, 0.5], ["Ag", "1a", 0, 0, 0], ["Au", "1c", 0.5, 0.5, 0]], "relaxed_in": "r²SCAN", "starting_structure": "a calculated one from the Open Quantum Materials Database"}, "values": {"mean_charges_e": {"Mg": 1.59, "Ag": -1.29, "Au": -1.89}, "mean_basin_volumes_Å3": {"Mg": 5.9, "Ag": 27.3, "Au": 31.6}}, "ground_state": {"method": "r²SCAN", "program": "our DFT code", "energy_above_hull_meV_per_atom": 14, "magnetic_order": "none"}, "notes_on_the_results": {"notes": ["The remaining notes are on the crystal's structure and ground state.", "The crystal lies 14 meV per atom above another structure of this formula, one from the Materials Project in space group Fm-3m."]}, "run_times": {"this_property": ["Our DFT code, r²SCAN single point with Bader charges (4 atoms, 2,744 k-points): 15 s on 4 vCPUs (AMD EPYC)."]}}